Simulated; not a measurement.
{"film": "amorphous In–Ga–Zn oxide (In:Ga:Zn = 2:3:1)", "defect": "one H in an oxygen vacancy", "method": "Plane-wave PAW DFT in VASP 6.6.1, with the potentials In_d, Ga_d_GW, Zn, O and H, at 450 eV, in a periodic amorphous cell of about 72 metal atoms, made self-consistent at the one k-point (¼, ¼, ¼). Each run begins with a rough one in PBEsol, which in a charged cell gives a BRMIX warning, as it starts from neutral atoms. Every run is a single point at a structure that r²SCAN relaxed in our DFT code, in a cell that a learned potential had quenched. A defect's structure is a minimum from a search about one site. It needn't be the lowest there, nor its charge the stable one. The cell has one defect for about 100 O, and a uniform background cancels any charge. Its O are matched to the perfect film's by the least movement, which also names any vacant site, and a distance from the defect is from the nearest of that site and its H. r²SCAN and LAK are meta-GGAs, and HSE06 is a screened hybrid. A quadrupole coupling, as NMR sees it, is C_Q = eQV_zz/h, where V_zz is the largest principal value in size of the electric field gradient at the nucleus, with the atoms at rest and no spin. η is that tensor's asymmetry, from 0 to 1, and near 1 the sign of C_Q means little. Q is 2.85783 for ²H, −25.58 for ¹⁷O, 772 for ¹¹⁵In, 107 for ⁷¹Ga and 122 for ⁶⁷Zn, in mb (Pyykkö, Mol. Phys. 116, 1328, 2018), the last good to 8%. The cores are frozen, so their polarisation is left out. The atoms described are any H, any hydroxyl's O, the nearest metal to any H on metal and, where electrons are trapped, the nearby metal or pair of metals whose spheres gain most s electrons in r²SCAN. Beside an H, those must also match the metals that hold the electrons in our DFT code. If that leaves no O or no metal, the most changed one is added, which is that within 4 Å whose 1s level the defect moves most, up or down. In, Ga and Zn count as bonded to O within 2.65, 2.35 and 2.5 Å, and to H within 2.45, 2.2 and 2.25, and H to O within 1.3.", "film's_making": "The film is modelled by 8 cubic, periodic and stoichiometric cells of 174 atoms, with no surface and no hydrogen of their own. A learned potential cooled each from a melt, at 10 K/ps from 1,900 to 700 K, at no pressure. r²SCAN relaxed the cells to zero pressure, though a cube keeps a shear stress of about 1 GPa, and aged them: it put a vacancy (neutral, and +2) or a proton at each O, or a hydride beside each metal atom, relaxed, undid that and relaxed again, and kept any form that was over 0.04 eV lower with no O–O or metal–metal bond. A wider search can still find lower ones. A sputtered or ALD film isn't made so, and its structure may differ.", "known_errors": "Against PySCF's r²SCAN with all electrons in 11 small molecules, the gradients at In, Ga and Zn were on average 10 to 12% too small with the usual potentials, and 2 to 4% with semicore ones, which free the next s and p shells. With either they were about 4% too small at O, and 3% too large at H. In four cells of amorphous InGaZnO₄, semicore potentials raised In's by 10%, Ga's by 9% and Zn's by 4%. No value here is corrected for that. In five defects' cells with the usual potentials, a cutoff of 600 eV or four k-points moved an element's in r²SCAN by under 1% on average. No larger cell was tried, and no second code has repeated a film.", "lab_check": "Against seven measured couplings of Zn, Ga and O in crystalline oxides and hydroxides, r²SCAN's median miss was 20%, which misses our bar of 15%, LAK's 20% and HSE06's 18%. r²SCAN's were 20 to 26% too small at three Ga, 43% at the one Zn, and up to 17% too large at three O. With semicore potentials, which we tried afterwards, its median miss was 18%. We found none at In or H, or in a film.", "series": "Quadrupole couplings: single H atoms in oxygen vacancies in amorphous In–Ga–Zn oxide (In:Ga:Zn = 2:3:1)", "cell": {"name": "cell 7, site 98", "atoms_with_no_defect": "In24 Ga36 Zn12 O102", "side_Å": 12.98, "film's_density_g/cm³": 5.81}, "charge": "+1", "hydrogen_is": "H on metal", "metals_about_the_vacant_site_in_the_perfect_film": "InGa2Zn", "atoms_within_4_Å_of_the_defect_or_described_below,_by_their_numbers_in_this_cell,_xyz_in_Å": "the vacant site: -0.98 -0.41 0.54; H 173: 0.00 0.00 0.00; Ga 50: 0.58 -0.84 1.30; O 87: -0.82 -0.81 2.44; In 22: -1.05 1.54 -0.90; Zn 62: -2.70 -0.75 1.94; O 157: 0.61 2.55 0.14; O 113: 1.66 -2.04 0.48; O 110: -2.26 0.02 -1.81; Zn 64: 1.53 -1.95 -1.39; O 104: -0.31 -1.76 -2.27; O 91: 1.53 0.36 2.48; Ga 48: 1.78 1.91 1.46; O 77: -2.34 2.28 0.53; O 82: 0.46 1.74 -2.47; Ga 28: -2.14 -1.84 -2.00; O 162: 2.34 -0.22 -2.16; O 108: -3.20 -2.50 -0.61; O 96: -4.28 -0.14 0.84; O 85: 3.14 1.28 0.44; In 16: 2.46 1.85 -1.51; In 6: 0.58 -0.22 -3.41; O 111: -3.13 0.67 3.18; In 11: -0.03 0.37 4.05; O 154: -2.90 -2.47 2.98; O 90: -0.30 -3.79 2.05; In 21: -2.40 2.54 2.64; Ga 25: -4.70 -1.33 -0.48", "about_this_form": ["The film doesn't go back once this defect is undone, so its changes include a lasting rearrangement."], "nuclei": [{"nucleus": "²H of atom 173", "is": "an H on metal", "neighbours_(and_how_many_O_each_metal_has)": "Ga at 1.65 Å (3 O), In at 2.07 Å (5 O); nearest O at 2.63 and 2.67 Å", "C_Q_MHz": {"r²SCAN": 0.076, "LAK": 0.079, "HSE06": 0.078}, "η": {"r²SCAN": 0.05, "LAK": 0.06, "HSE06": 0.05}}, {"nucleus": "¹⁷O of atom 87", "is": "the most changed O within 4 Å", "neighbours_(and_how_many_O_each_metal_has)": "Ga at 1.81 Å (3 O), Zn at 1.95 Å (4 O), In at 2.14 Å (5 O)", "from_the_defect_Å": 1.96, "in_the_perfect_film": "Ga at 1.83 Å (4 O), Ga at 1.99 Å (5 O), In at 2.18 Å (6 O)", "moved_from_there_Å": 1.12, "in_the_perfect_film_in_r²SCAN": {"C_Q_MHz": 3.96, "η": 0.46}, "C_Q_MHz": {"r²SCAN": 5.13, "LAK": 4.84, "HSE06": 5.3}, "η": {"r²SCAN": 0.2, "LAK": 0.21, "HSE06": 0.21}}, {"nucleus": "⁷¹Ga of atom 50", "is": "the nearest metal to an H on metal", "neighbours": "O at 1.80, 1.81 and 1.93 Å; H at 1.65 Å; nearest metal Ga at 3.01 Å", "from_the_defect_Å": 1.65, "in_the_perfect_film": "O at 1.81, 1.83, 1.88 and 1.90 Å; nearest metal Ga at 2.98 Å", "moved_from_there_Å": 0.3, "in_the_perfect_film_in_r²SCAN": {"C_Q_MHz": -20.6, "η": 0.73}, "C_Q_MHz": {"r²SCAN": -29.7, "LAK": -29.7, "HSE06": -31.2}, "η": {"r²SCAN": 0.38, "LAK": 0.38, "HSE06": 0.35}}], "other_atoms_within_4_Å": {"columns": "the atom (and its neighbours), its distance from the defect in Å, C_Q in MHz in the perfect film in r²SCAN, the same here in r²SCAN, LAK and HSE06, and η here in r²SCAN", "rows": ["In 22 (5 O and 1 H, was 6 O) 2.07 290 212 212 227 0.60", "Zn 62 (4 O) 2.24 10.2 20.1 20.4 20.4 0.81", "O 157 (In3Ga, was In2Ga) 2.63 4.53 -4.16 -4.02 -4.28 0.84", "O 113 (InGaZn) 2.67 5.43 5.34 4.94 5.57 0.62", "O 110 (In2Ga) 2.71 3.97 4.95 4.55 5.24 0.40", "Zn 64 (4 O) 2.84 -21.2 -22.6 -22.7 -23.3 0.39", "O 104 (InGaZn) 2.89 -5.21 6.63 6.33 6.79 0.84", "O 91 (In2Ga2, was InGa2) 2.94 3.05 2.74 2.62 2.81 0.57", "Ga 48 (4 O) 3.00 18.8 -21.4 -21.3 -22.1 0.96", "O 77 (In2Zn) 3.01 3.71 5.25 4.88 5.50 0.51", "O 82 (In4) 3.06 1.06 1.17 1.16 1.17 0.35", "Ga 28 (4 O) 3.13 -26.3 -23.8 -23.8 -24.9 0.65", "O 162 (In2Zn2) 3.19 3.07 -3.35 -3.16 -3.48 0.89", "O 108 (InGa2, was Ga2) 3.26 -4.61 4.20 -3.97 4.39 0.98", "O 96 (Ga2Zn) 3.32 5.14 6.12 5.84 6.26 0.55", "O 85 (InGa2) 3.42 5.53 5.30 4.90 5.54 0.75", "In 16 (6 O, was 5 O) 3.43 264 251 249 262 0.60", "In 6 (5 O) 3.46 161 -121 -119 -129 0.98", "O 111 (InGaZn) 3.57 4.44 3.99 3.73 4.17 0.84", "In 11 (5 O, was 6 O) 3.72 190 145 143 150 0.18", "O 154 (InGaZn2) 3.73 -1.38 -0.59 -0.51 -0.64 0.62", "O 90 (InGa2) 3.76 4.01 3.44 3.14 3.62 0.88", "In 21 (6 O) 3.89 173 210 208 220 0.36", "Ga 25 (4 O) 3.96 20.6 19.9 20.0 20.7 0.92"]}, "run_times": ["r²SCAN ground state, with core levels and field gradients, in VASP, 2 runs (174 atoms): 748 to 756 s each on 16 vCPUs (AMD EPYC).", "LAK ground state, with core levels and field gradients, in VASP (174 atoms): 724 s on 16 vCPUs (Intel Xeon).", "HSE06 ground state, with core levels and field gradients, in VASP (174 atoms): 3,223 s on 16 vCPUs (Intel Xeon)."]}